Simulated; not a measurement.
{"formula": "Ag2PdRuF8", "space_group": "P-1", "property": "magnetic ground state among collinear orders", "method": {"name": "r²SCAN", "program": "dft", "known_error": "On insulators without a U in our tests, it told rightly whether a magnet has a net moment or is an antiferromagnet in 124 of 135, missed measured ordered moments by 0.4 μB on average, and gave an order to 9 of 22 that really have none. Its competing phases and elements may have used one too. Put on one zero, their energies agreed within 0.13 meV per atom in nine of ten, but about one magnetic run in fifty ended in another state."}, "notes": ["The moments are spins alone, and a site's is that within a sphere whose radius is about 0.4 of its atom's shortest bond. That holds only a third to three quarters of a 4d or 5d ion's spin.", "A label such as F2 counts that element's sites, in the structure's order."], "caution": "Some of these results are doubtful; see the notes after them.", "values": {"magnetic_order": "antiferromagnetic", "kind_of_order_is_decided_in_this_method": true, "net_moment_μB_per_formula_unit": 0.0, "site_moments_μB": {"Ru": [1.14, -1.14], "F2": [0.05, -0.05], "F4": [0.1, -0.1]}, "list_of_orders": [{"order": "the ground state's order (spins opposed in all of the Ru–Ru pairs at 4.75 Å, none at 5.24 Å and all at 7.03 Å)", "energy_meV_per_magnetic_atom": -1.3}, {"order": "spins opposed in all of the Ru–Ru pairs at 4.75 Å, none at 5.24 Å and none at 7.03 Å", "energy_meV_per_magnetic_atom": -0.8}, {"order": "spins opposed in all of the Ru–Ru pairs at 4.75 Å, all at 5.24 Å and all at 7.03 Å", "energy_meV_per_magnetic_atom": -0.7}, {"order": "spins opposed in none of the Ru–Ru pairs at 4.75 Å, none at 5.24 Å and all at 7.03 Å", "energy_meV_per_magnetic_atom": -0.4}, {"order": "parallel spins", "energy_meV_per_magnetic_atom": 0}]}, "structure": {"cell": {"a": 4.75, "b": 5.235, "c": 7.03, "alpha": 87.22, "beta": 90.59, "gamma": 87.19}, "sites": [["Ag", "2i", 0.4451, 0.5186, 0.7444], ["Pd", "1a", 0, 0, 0], ["Ru", "1b", 0, 0, 0.5], ["F", "2i", 0.148, 0.1227, 0.7407], ["F", "2i", 0.1112, 0.2962, 0.3497], ["F", "2i", 0.3007, 0.7296, 1.0144], ["F", "2i", 0.3385, 0.8036, 0.4614]], "relaxed_in": "r²SCAN", "starting_structure": "a calculated one from the Alexandria database"}, "ground_state": {"method": "r²SCAN", "program": "dft", "energy_above_hull_meV_per_atom": 36}, "notes_on_the_results": {"notes": ["By their coarse meshes of k-points, the list's energies can be several meV off.", "Spins are opposed in all of the Ru–Ru pairs at 4.75 Å and in none at 5.24 Å. The spins form alternating (1 0 −1) layers, 4.0 Å apart.", "This is the lowest state found from nine collinear starts. The list's distances and energies, per Ru, are from rougher runs with fewer k-points, on the structure relaxed from parallel spins. With the full k-points, and relaxed only where that promised a gain, this state lies 1.3 meV per Ru below parallel spins. Relaxing this order promised next to no gain, so its structure is the one to which the parallel start relaxed. The list leaves out further states, from −0.2 up.", "Without a U, the gap in r²SCAN of a compound with moments on an open d shell can be several times too narrow.", "The ground state leaves out spin–orbit coupling, which is strong on Ru, and can change or remove the moments, and with them the order and any gap."]}}